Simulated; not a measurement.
{"formula": "Ag8SiS6", "space_group": "Pna2_1", "property": "the band gap in LAK, TASK, mTASK or HLE17, semilocal stand-ins for a hybrid", "method": {"name": "a meta-GGA made for gaps, starting from the crystal as relaxed in r²SCAN", "program": "VASP 6.6.1", "settings": {"functional": "LAK"}, "run_in": "LAK", "in_general": "Each meta-GGA is self-consistent on the ground state's structure and magnetic order, without spin–orbit coupling. Against measured gaps, our mean signed errors for s–p semiconductors and for insulators over 4.5 eV were: TASK +0.1 and −0.5 eV, mTASK +0.4 and +0.5, LAK −0.2 and −2.4, HLE17 −0.3 and −1.7, and r²SCAN −0.6 and −2.5. All were low for oxides with empty d shells, and TASK averaged −0.7 in oxides and fluorides. VASP gives the levels, and our own scripts find the band edges. Any check in GPAW calls Libxc through a wrapper of our own for LAK and HLE17, and makes some of its PAW files afresh."}, "values": {"band_gap_in_LAK_in_eV": 1.44, "excess_of_the_least_direct_gap_over_the_band_gap_in_LAK_in_eV": 0}, "structure": {"cell": {"a": 15.084, "b": 7.463, "c": 10.571}, "sites": [["Ag", "4a", 0.0125, 0.0155, 0], ["Ag", "4a", 0.0611, 0.2333, 0.2249], ["Ag", "4a", 0.0684, 0.5717, 0.9063], ["Ag", "4a", 0.0888, 0.607, 0.5813], ["Ag", "4a", 0.1325, 0.2682, 0.7569], ["Ag", "4a", 0.2243, 1.0028, 0.9708], ["Ag", "4a", 0.2308, 0.8765, 0.5767], ["Ag", "4a", 0.2404, 0.6299, 0.7915], ["Si", "4a", 0.1233, 0.732, 0.2378], ["S", "4a", 0.0075, 0.7275, 0.1214], ["S", "4a", 0.1137, 0.8259, 0.7559], ["S", "4a", 0.1214, 0.502, 0.3589], ["S", "4a", 0.1204, 0.269, -0.0058], ["S", "4a", 0.1275, 0.9642, 0.3579], ["S", "4a", 0.236, 0.728, 0.1166]], "relaxed_in": "r²SCAN", "starting_structure": "a measured one from the Crystallography Open Database"}, "notes_on_the_results": {"notes": ["Band gap in LAK, by VASP, on the structure that r²SCAN gave: 1.44 eV, direct, at Γ.", "Band gap in r²SCAN itself, by our DFT code in the ground state: 1.08 eV, direct, at Γ."]}, "run_times": {"this_calculation": ["VASP, LAK ground state and band-edge search (60 atoms, 12 k-points): 2.9 h on 16 vCPUs (Intel Xeon)."]}}